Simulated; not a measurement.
{"formula": "Cu2Al2TeS3", "space_group": "C2", "property": "point defect", "of": {"defect": "Mg on Al's site"}, "method": {"name": "HSE06 supercell at one k-point, with the atoms held where r²SCAN left them after a search in PBEsol, and corrected for its size", "program": "VASP 6.6.1, with our DFT code for the band gap and the permittivities, and pydefect 0.10.1 for the correction"}, "notes": ["Charges from +1 to −1 were calculated, in a supercell of 48 atoms whose images lie 10.2 Å apart. There, at one mean-value k-point, away from Γ, VASP relaxed eight defect structures with PBEsol, and then, with r²SCAN, the best at each charge that the defect held. A relaxation stops, often at its first step in the second functional, once it is predicted to gain under 4 meV more in the first or 8 meV in the second, and that gain is counted. One that runs out of steps may have up to 50 meV left. The size correction (after Kumagai and Oba) uses a static permittivity of 8.5 to 9.1 by axis.", "Only the nearest neighbours are listed, so longer bonds may be left out.", "A shallow level's depth isn't the hybrid's own, since the model takes its mass and permittivity from the study in r²SCAN.", "The remaining notes are on the crystal's structure and ground state.", "r²SCAN puts Cu's and Ag's filled d levels too high, so such a compound's gap is typically 0.6 to 1.1 eV too narrow, and can close."], "caution": "Some of these results are doubtful; see the notes after them.", "structure": {"cell": {"a": 12.073, "b": 5.477, "c": 5.485, "beta": 116.09}, "sites": [["Cu", "4c", 0.1373, 0, 0.8612], ["Al", "4c", 0.1321, 0.5441, 0.4006], ["Te", "2a", 0, 0.2658, 0], ["S", "2b", 0, 0.7727, 0.5], ["S", "4c", 0.25, 0.2785, 0.7402]], "relaxed_in": "r²SCAN", "starting_structure": "a calculated one from the Open Quantum Materials Database"}, "values": {"host_band_gap_eV": 2.38, "stable_charges": [0, -1], "transition_levels": [{"charges": "0/-1", "above_valence_band_eV": 0.11, "below_conduction_band_eV": 2.27, "kind": "shallow acceptor"}]}, "ground_state": {"method": "r²SCAN", "program": "our DFT code", "energy_above_hull_meV_per_atom": 46, "magnetic_order": "none"}, "notes_on_the_results": {"notes": ["VASP then ran HSE06 on two of the defect's structures and on the perfect cell, with the atoms held. Those are the states that were stable in r²SCAN or might become so, and the hybrid hasn't tested any other charge. The valence-band top is the perfect cell's highest level, moved by r²SCAN's step from its k-point to the true top, and the gap of 2.4 eV is HSE06's by our DFT code. These values leave out spin–orbit coupling, which hardly changes the ground state's gap.", "As the Fermi level rises through the gap, the defect's charge goes from 0 to −1. (0/−1) is shallow: no deeper state of its hole was found, and a hydrogen-like model with a calculated band mass of 0.64 free-electron masses binds it by roughly 0.11 eV. No positive state was found to be stable in the gap.", "Counting from the valence-band top, the study from r²SCAN's energies, in the same gap, has (0/−1) shallow, about 0.11 eV from the valence-band top by a hydrogen-like model.", "At a charge of −1, it has 3 S at 2.41 Å and 1 Te at 2.71 Å, where Al had 3 S at 2.29 Å and 1 Te at 2.57 Å.", "In HSE06 some of the charge is in a band at a charge of 0, so that state is left out.", "These further numbers aren't settled. A state at a charge of 0 isn't counted, since some of the charge is in a band. If it is counted, then by HSE06's own states, at 0 and −1, (0/−1) lies 0.26 eV above the valence-band top. The energy of so spread a hole depends on the cell. At its one k-point, the perfect crystal's highest filled level lies 0.18 eV below the valence-band top, and the hole gains up to 0.13 eV by exchange with itself."], "on_the_method": {"known_error": "Only two deep acceptors' levels were checked, which were 0.06 and 0.13 eV deeper than measured."}}, "run_times": {"this_property": ["Our DFT code, r²SCAN single point (8 atoms, 60 k-points): 9 s on 4 vCPUs (AMD EPYC).", "Our DFT code, HSE06 single point with band energies (8 atoms, 60 k-points, bands at 4 k-points): 75 s on 16 vCPUs (AMD EPYC).", "Our DFT code, r²SCAN single point with band energies (8 atoms, 128 k-points, bands at 4 k-points): 7 s on 4 vCPUs (AMD EPYC).", "Our DFT code, r²SCAN DFPT Γ-point phonons, permittivity and Born charges with their ground state (8 atoms, 96 k-points, further k-points of its own for the field's response): 49 s on 16 vCPUs (AMD EPYC).", "pydefect, finite-size charge corrections, 8 runs: 2 s each on 4 vCPUs (AMD EPYC), summing to 16 s.", "Its runs, timed or not, include those on the perfect crystal, and the semilocal search for the defect's structures."]}}